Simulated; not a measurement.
{"formula": "LaVO4", "space_group": "I4_1/a", "property": "electronic permittivity and Born charges", "method": {"name": "HSE06 perturbation theory, with the ions held, on the structure from r²SCAN", "program": "dft", "known_error": "In our tests of HSE06 on 19 crystals without moments, the electronic permittivity was typically 2% from the measured one, and at worst 35% too low."}, "notes": ["The indices and the reflectance, at normal incidence, hold well below the gap and above the vibrations, and the polarisability is by Clausius and Mossotti's relation. A single permittivity is a mean over directions, and the single index and the reflectance follow from the mean electronic permittivity. The principal indices are listed lowest first, and the birefringence is their spread.", "Tensors have x along a and y in the plane of a and b, and a Born tensor is that of the atom at its site's listed position, with a row for each direction of the field.", "The structure's stability wasn't tested in HSE06.", "The remaining notes are on the crystal's structure and ground state.", "In our tests on thirteen oxides of pentavalent V, the gap in r²SCAN was from 13% narrower than the measured one to 30% wider, and more often wider."], "caution": "The crystal's structure or ground state is in some doubt; see the notes after the results.", "structure": {"origin_choice": 2, "cell": {"a": 5.199, "c": 11.951}, "sites": [["La", "4a", 0, 0.25, 0.125], ["V", "4b", 0, 0.25, 0.625], ["O", "16f", 0.1269, 0.0022, 0.7025]], "relaxed_in": "r²SCAN", "starting_structure": "a guess, made by putting other elements into a known structure and scaling its cell"}, "values": {"electronic_permittivity": 4.22, "refractive_index": 2.05, "principal_refractive_indices": [2.015, 2.072, 2.072], "birefringence": 0.058, "reflectance_below_the_gap": 0.119, "electronic_polarisability_Å3_per_formula_unit": 9.97, "electronic_permittivity_tensor": [[4.29, 0, 0], [0, 4.29, 0], [0, 0, 4.06]], "born_charges_e": [{"site": "La", "mean": 4.74, "tensor": [[4.78, -0.13, 0], [0.13, 4.78, 0], [0, 0, 4.67]]}, {"site": "V", "mean": 4.37, "tensor": [[4.55, 0.16, 0], [-0.16, 4.55, 0], [0, 0, 4.01]]}, {"site": "O", "mean": -2.28, "tensor": [[-1.79, 0.99, -0.32], [1.01, -2.87, 1.13], [-0.28, 1.12, -2.17]]}]}, "ground_state": {"method": "r²SCAN", "program": "dft", "energy_above_hull_meV_per_atom": 18, "magnetic_order": "none"}, "notes_on_the_results": {"notes": ["The remaining notes are on the crystal's structure and ground state.", "The crystal's relaxation began in space group C2/c with 12 atoms in the primitive cell, and ended within 0.03 Å of the higher symmetry of space group I4_1/a.", "The crystal lies 18 meV per atom above another structure of this formula, one from the Materials Project in space group I4_1/amd.", "Another structure of this formula, a measured one (COD 2300278) in space group P2_1/c, lies 8 meV per atom below the crystal."]}, "run_times": {"this_property": ["HSE06 single point (12 atoms, 16 k-points): 6 s on 16 vCPUs (AMD EPYC).", "HSE06 DFPT permittivity and Born charges with their ground state (12 atoms, 16 k-points, further k-points of its own for the field's response): 19 s on 16 vCPUs (Intel Xeon).", "Together these used 6.7 vCPU-minutes."]}}